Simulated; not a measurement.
{"formula": "SrCu3Sn4O12", "space_group": "Im-3", "property": "lattice thermal conductivity", "of": {"temperature_K": 300}, "method": {"name": "the phonons' Boltzmann equation with three-phonon, four-phonon and isotope scattering but none by spins, and wave-like tunnelling between branches, on forces from r²SCAN", "program": "The DFT code, phono3py 4.13 and FourPhonon 1.3, with our own scripts for the force constants and the isotopes' scattering", "known_error": "In our test of r²SCAN near 300 K on 44 crystals that are bonded in three dimensions, it lay typically 13% above single crystals' measured values and 50% above polycrystals', and one in ten was off by a factor of 2. None of those was a metal or a magnet, or held hydrogen. Our tests used an earlier version of our scripts."}, "notes": ["The crystal is taken as perfectly ordered, and any mixing of its elements on one kind of site, as in a solid solution, would usually lower the conductivity, and greatly if their masses differ widely.", "The conductivity is a mean over directions, for the perfect lattice as it is at 0 K, whether or not that survives to this temperature.", "The force constants were fitted to the forces in 50 randomly displaced supercells, with Born charges found by perturbation theory with PBEsol+U, on the crystal as relaxed in that, with a U of 7 eV on Cu.", "The forces are those of the ferromagnetic state that was calculated, at 0 K. Heat that the spins carry is left out, and so is their scattering of phonons. That scattering would lower the lattice's part, above all where the spins are disordered. In our test at 300 K, MnF₂, MnO and MnTe, and NiO and Fe₂O₃ with a U, came out at 0.7 to 1.4 times their measured conductivities, but Cr₂O₃ at 3.4 times.", "The strongest bonds set the cubic forces' share, which says little of a loosely held atom.", "The carriers' medians are weighted by the heat that each mode carries, and that of the free path needn't be the product of the other two. These medians follow whichever modes still carry the heat, so more scattering can raise them.", "Branches are counted from the lowest at each wavevector.", "The phonons' mesh has 343 wavevectors, and a listed mode's share of the heat is that of all its equivalent wavevectors together. The modes nearest Γ also stand for the longer waves that the mesh misses, so their shares, and those of the lowest frequencies, depend on the mesh.", "Tunnelling between branches is in the conductivity, and is left out of the shares of the heat and of the medians.", "The grains' walls are taken to scatter every phonon.", "The heat capacity and the diffusivity too are the vibrations' alone.", "Wavevectors q are in the reciprocal axes of the conventional cell.", "The values leave out spin–orbit coupling.", "The remaining notes are on the crystal's structure and ground state.", "r²SCAN can choose the wrong magnetic order, or give one to a crystal that really has none."], "caution": "The crystal's structure or ground state is in some doubt; see the notes after the results.", "structure": {"cell": {"a": 7.695}, "sites": [["Sr", "2a", 0, 0, 0], ["Cu", "6b", 0, 0.5, 0.5], ["Sn", "8c", 0.25, 0.25, 0.25], ["O", "24g", 0, 0.1726, 0.3097]], "relaxed_in": "r²SCAN", "starting_structure": "a calculated one from the Materials Project"}, "values": {"conductivity_W_per_m_K": 14, "isotopically_pure_conductivity_W_per_m_K": 15, "conductivity_in_100_nm_grains_W_per_m_K": 7.7, "frequency_below_which_heat_is_carried_in_100_nm_grains_cm-1": {"50%": 100, "90%": 224}, "percent_of_heat_by_the_lowest_three_branches_in_100_nm_grains": 61, "lattice_thermal_diffusivity_mm2_per_s": 5.1, "isochoric_heat_capacity_MJ_per_m3_K": 2.82, "heat_carriers": {"median_free_path_nm": 97, "median_speed_km_per_s": 3.5, "median_lifetime_ps": 21, "percent_of_heat_capacity_that_carries_half_the_heat": 0.71}, "frequency_below_which_heat_is_carried_cm-1": {"50%": 68, "90%": 182}, "percent_of_heat_by_frequency_cm-1": {"0 to 50": 21, "50 to 75": 32, "75 to 100": 15, "100 to 125": 13, "125 to 150": 6, "150 to 175": 4, "175 to 200": 3, "200 to 225": 2, "225 to 250": 1, "over 250": 4}, "percent_of_heat_by_branch": {"1": 28, "2": 23, "3": 27, "4": 1, "5": 2, "6": 2, "7 to 60": 18}, "modes_that_carry_the_most_heat": [{"branch": 3, "at": "q = (1/7, 1/7, 0)", "equivalent_wavevectors": 12, "frequency_cm-1": 60, "speed_km_per_s": 6.7, "lifetime_ps": 43, "percent_of_heat": 15.5}, {"branch": 1, "at": "q = (1/7, 1/7, 0)", "equivalent_wavevectors": 12, "frequency_cm-1": 31, "speed_km_per_s": 3.5, "lifetime_ps": 91, "percent_of_heat": 9.0}, {"branch": 2, "at": "q = (1/7, 1/7, 0)", "equivalent_wavevectors": 12, "frequency_cm-1": 35, "speed_km_per_s": 3.9, "lifetime_ps": 62, "percent_of_heat": 7.6}, {"branch": 3, "at": "q = (2/7, 1/7, 1/7)", "equivalent_wavevectors": 24, "frequency_cm-1": 101, "speed_km_per_s": 6.1, "lifetime_ps": 16, "percent_of_heat": 7.0}, {"branch": 1, "at": "q = (2/7, 1/7, 1/7)", "equivalent_wavevectors": 24, "frequency_cm-1": 56, "speed_km_per_s": 3.6, "lifetime_ps": 30, "percent_of_heat": 4.6}, {"branch": 2, "at": "q = (2/7, 1/7, 1/7)", "equivalent_wavevectors": 24, "frequency_cm-1": 57, "speed_km_per_s": 3.5, "lifetime_ps": 28, "percent_of_heat": 4.1}, {"branch": 3, "at": "q = (2/7, 0, 0)", "equivalent_wavevectors": 6, "frequency_cm-1": 85, "speed_km_per_s": 6.3, "lifetime_ps": 21, "percent_of_heat": 2.7}, {"branch": 1, "at": "q = (2/7, 2/7, 0)", "equivalent_wavevectors": 12, "frequency_cm-1": 61, "speed_km_per_s": 3.3, "lifetime_ps": 34, "percent_of_heat": 2.0}], "heat_capacity_weighted_anharmonic_linewidth_percent_of_frequency": 1.0, "cubic_forces_at_classical_thermal_displacements_percent_of_harmonic": 15, "four_phonon_percent_of_heat_carrying_phonons_scattering": 4, "tunnelling_percent_of_conductivity": 3}, "ground_state": {"method": "r²SCAN", "program": "dft", "energy_above_hull_meV_per_atom": 23, "magnetic_order": "ferromagnetic"}, "notes_on_the_results": {"notes": ["The isotopes' scattering is by Tamura's formula, with each atom's density of modes from our own sum over 16,666 wavevectors, in place of phono3py's widths. The Boltzmann equation's time includes two further solutions that were made as checks.", "The conductivity may not be converged, since the mesh of phonons has only 343 wavevectors.", "The conductivity would be 4% higher without four-phonon scattering, and unchanged in the relaxation-time approximation.", "Our own correction for the longest sound waves, which phono3py's mesh samples poorly, gives 17% of the conductivity.", "Tunnelling isn't calculated again for the mean values without four-phonon scattering, with one isotope of each element and in grains, but is held at 0.48 W/(m K).", "By the fitted force constants, the lowest optical mode at Γ is 119 cm⁻¹, with 38% of its kinetic energy on Sr, 33% on Cu and 22% on Sn; and the lowest mode of the waves that double the cell, at N, is 95 cm⁻¹, moving the atoms mostly across the wavevector, with 60% of its kinetic energy on Sn, 17% on O and 14% on Sr.", "A separate calculation of its harmonic spectrum, by frozen waves, found no imaginary mode at its own wavevectors.", "The remaining notes are on the crystal's structure and ground state.", "Without a U, the gap in r²SCAN of a compound with moments on an open d shell can be several times too narrow."]}, "run_times": {"this_property": ["Drawing of randomly displaced supercells: 1 s on 4 vCPUs (AMD EPYC).", "r²SCAN single point, 54 runs (spin-polarised): from 24 s (60 atoms, 9 k-points) to 1.7 min (100 atoms, 16 k-points) on 16 vCPUs (AMD EPYC), summing to 44 min.", "PBEsol+U single point, 5 runs (20 atoms, spin-polarised): from 7 s (4×4×4 k-mesh) to 51 s (6×6×6 k-mesh) on 4 vCPUs, summing to 92 s.", "PBEsol+U search for the lowest filling of the orbitals, 2 runs (20 atoms, 3×3×3 k-mesh, spin-polarised, light settings): 7 to 11 s each on 4 vCPUs (AMD EPYC).", "PBEsol+U relaxation (20 atoms, 4×4×4 k-mesh, spin-polarised, 5 steps): 46 s on 4 vCPUs (Intel Xeon).", "PBEsol+U single point with band energies (20 atoms, 6×6×6 k-mesh, bands at 22 k-points, spin-polarised): 9 s on 16 vCPUs (AMD EPYC).", "PBEsol+U single point with band energies (20 atoms, 6×6×6 k-mesh, bands at 2 k-points, spin-polarised): 17 s on 4 vCPUs (AMD EPYC).", "PBEsol+U DFPT permittivity and Born charges with their ground state (20 atoms, 4×4×4 k-mesh, 6×6×6 k-mesh for the field's response in a reduced basis, spin-polarised): 3.2 min on 16 vCPUs (AMD EPYC).", "phono3py and FourPhonon, phonon Boltzmann transport with three-phonon scattering and randomly sampled four-phonon processes, after a fit of force constants to given forces (20 atoms, 343 three-phonon q-points): 2.1 min on 16 vCPUs (AMD EPYC).", "Together these used 13 vCPU-hours."]}}